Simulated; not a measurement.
{"series": "A molecule breaks one of a surface atom's bonds (the etchant: X₂; the proton's relay: none; the surface: Si₀.₅Ge₀.₅(100)-(2×1), with one X on each dimer atom; the site: atom 54, (*Si)GeX₃; the bond: to *Si (a back bond); the atom's end groups: X₃; the atom's bonds to the solid: 1; the earlier steps: 2 × X₂)", "what_changes": "the halogen X", "about": "These values are gathered from the members' own records, and the series may have further members that aren't given here. A pair of members is compared in the methods that have both. The methods disagree on it if two put it in opposite orders, each by more than any stated margin, and it's otherwise too close to tell if one is within that margin. Signs are counted likewise. A percentage is null where the mean size is within the margin. Agreement between methods doesn't show that they're right.", "quantities": [{"quantity": "the reaction energy, in eV", "methods_and_checks": ["Plane-wave PAW DFT on slabs in VASP 6.6.1, with no zero-point terms. A learned potential proposed the structures, r²SCAN+rVV10 converged them, and any other method is a single point on those. Where 17 saddles from the same search were set against experiments, mostly for small molecules on silicon and metals, r²SCAN+rVV10's energy from the gas was off by 0.38 eV on average (70% of their mean size), and too low in 16. Against seven measured activation energies of eliminations from silanes, halodisilanes and germanes in the gas, r²SCAN+rVV10 with zero-point terms was off by 0.18 eV on average (8%), and missed our mark on the changes between like reactions (0.28 eV off, or about 100% of their mean size). On those molecules ωB97M-V (7%) and CCSD(T) (5%) met our marks. The highest step of one atom's removal didn't predict the measured activation energies of eight whole etches of Si and SiO₂, and missed our mark. Three of those, all by halogens or their atoms, had a stage for which no path to a stable product was found, and the other five were off by 0.8 eV on average (about 80%). These checks, and any counts of repeated searches, are from calculations in our DFT code, another code. The quickest 26 of 28 steps that were searched afresh in both codes had the same sort of outcome, though in one a search found only a part of the path. Their r²SCAN+rVV10 barriers and other energies differed by a mean 0.018 eV (under 2%), and by at most 0.05 eV but for two reaction energies (0.13 and 0.28 eV), whose searches probably found different products. The other 2 weren't compared. RPBE has no dispersion term, so can put a state that dispersion binds, as it does a large adsorbed molecule, far too high. The methods' agreement is therefore also counted without it."], "members": [{"member": "F", "note": "Its own record lists a doubt. A search for the etchant's first reaction there has a record of its own. Earlier steps left its group in a pit, and the value includes the relief of any strain there.", "r²SCAN+rVV10": -6.0, "HSE06-D3(BJ)": -6.03, "rev-vdW-DF2": -5.81, "RPBE": -6.51}, {"member": "Cl", "note": "Its own record lists a doubt. Earlier steps left its group in a pit, and the value includes the relief of any strain there. Its layer is crowded, and the value includes that strain or its relief.", "r²SCAN+rVV10": -3.83, "HSE06-D3(BJ)": -3.62, "rev-vdW-DF2": -3.52, "RPBE": -4.81}], "agreement": {"margin": 0.03, "all methods but RPBE": {"on_each_member's_sign": {"agree": 2, "disagree": 0}, "on_each_pair's_order": {"agree": 1, "disagree": 0}}, "all methods": {"on_each_member's_sign": {"agree": 2, "disagree": 0}, "on_each_pair's_order": {"agree": 1, "disagree": 0}}, "HSE06-D3(BJ) against r²SCAN+rVV10": {"on_each_member's_sign": {"agree": 2, "disagree": 0}, "on_each_pair's_order": {"agree": 1, "disagree": 0}, "mean_difference": 0.09, "mean_absolute_difference_as_percent_of_the_mean_size": 2.4, "mean_absolute_difference_in_changes_between_members_as_percent_of_their_mean_size": 11.1}, "rev-vdW-DF2 against r²SCAN+rVV10": {"on_each_member's_sign": {"agree": 2, "disagree": 0}, "on_each_pair's_order": {"agree": 1, "disagree": 0}, "mean_difference": 0.25, "mean_absolute_difference_as_percent_of_the_mean_size": 5.1, "mean_absolute_difference_in_changes_between_members_as_percent_of_their_mean_size": 5.5}, "RPBE against r²SCAN+rVV10": {"on_each_member's_sign": {"agree": 2, "disagree": 0}, "on_each_pair's_order": {"agree": 1, "disagree": 0}, "mean_difference": -0.745, "mean_absolute_difference_as_percent_of_the_mean_size": 15.2, "mean_absolute_difference_in_changes_between_members_as_percent_of_their_mean_size": 21.7}}}]}